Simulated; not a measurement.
{"formula": "Sr2CaAu2", "space_group": "P4/mbm", "property": "electric field gradients and quadrupole couplings", "method": {"name": "r²SCAN", "program": "dft", "known_error": "These runs use's own PAW data, which differ from the ground state's."}, "notes": ["The gradients are for atoms at rest. Vzz is the tensor's principal value of largest size. A coupling is the size of eQVzz/h, for the isotope's tabulated quadrupole moment Q (Stone, IAEA, INDC(NDS)-0833, 2021).", "Spin–orbit coupling is left out, which can move the gradients at and beside Au. In our tests it moved some heavy elements' by next to nothing, and Bi's in Bi₂Se₃ by over half."], "caution": "Some of these results are doubtful; see the notes after them.", "structure": {"cell": {"a": 8.223, "c": 4.525}, "sites": [["Sr", "4g", 0.1642, 0.6642, 0], ["Ca", "2b", 0, 0, 0.5], ["Au", "4h", 0.3675, 0.8675, 0.5]], "relaxed_in": "r²SCAN", "starting_structure": "a calculated one from the Alexandria database"}, "values": {"sites": {"Sr": {"Vzz_1e21_V_per_m2": -3.5, "asymmetry": 0.66, "isotope": "87Sr", "quadrupole_coupling_size_MHz": 25.8, "highest_NQR_line_MHz": 4.14}, "Ca": {"Vzz_1e21_V_per_m2": 1.42, "asymmetry": 0.0, "isotope": "43Ca", "quadrupole_coupling_size_MHz": 1.4, "highest_NQR_line_MHz": 0.299}, "Au": {"Vzz_1e21_V_per_m2": 6.98, "asymmetry": 0.79, "Vzz_axis": "along c", "isotope": "197Au", "quadrupole_coupling_size_MHz": 92.4, "highest_NQR_line_MHz": 50.8}}}, "ground_state": {"method": "r²SCAN", "program": "dft", "energy_above_hull_meV_per_atom": 16, "magnetic_order": "none"}, "notes_on_the_results": {"notes": ["By Löwdin's projections in the DFT code, Au's d orbitals hold 9.71 electrons, and dxy + dx²−y² − (dxz + dyz)/2 − dz² is 0.00, with z along the axis of Vzz. These counts move charge from anions to cations, so they compare only between sites with like neighbours, and to about 0.03 electron. A positive imbalance makes Vzz more positive, but uneven p orbitals, which aren't counted, often outweigh it.", "The gradient at Au is less sure than the known error says. Those of linear gold(I) were 11 to 38% too small, and those of square-planar gold(III) up to 1.9 mm/s off, most of all where the measured one is near zero.", "At Sr and Ca, a coarser mesh of k-points may change the gradient by up to a quarter, or by 0.04 × 10²¹ V/m² where it is small."]}, "run_times": {"this_property": ["r²SCAN single point with electric field gradients (10 atoms, 1,274 k-points): 63 s on 4 vCPUs (Intel Xeon).", "r²SCAN single point with electric field gradients on a coarser k-mesh as a check (10 atoms, 648 k-points): 60 s on 4 vCPUs (Intel Xeon).", "r²SCAN single point (10 atoms, 300 k-points): 22 s on 4 vCPUs (AMD EPYC).", "Together these used 9.7 vCPU-minutes."]}}